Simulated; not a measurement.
{"subject": "Segregation of Co in place of Si to the coincidence interface of C54 TiSi2(001) with two sheets of graphene", "series": ["Guests in place of Si at the coincidence interface of C54 TiSi2(001) with two sheets of graphene, in which the guest changes", "Co in place of Si at the interfaces of TiSi2 (C54), in which the other material or the faces that meet changes"], "method": "Plane-wave PAW r²SCAN+rVV10, at a cutoff of 510 eV, with no spin–orbit coupling, zero-point energy or entropy. The periodic cell has 111 sites and one guest for every 0.59 nm² of the interface, 8.2 Å from its images. Its size is fixed, and its second interface, whose atoms are held, is 16.0 Å away across the TiSi2. The learned potential PET-OMAT proposed forms at the interface from 84 starts. r²SCAN+rVV10 relaxed 7 of those forms, mostly the likeliest to be lowest. The perfect crystal, in a cell of 96 sites, was searched likewise. Throughout, the perfect crystal included, the guest replaces one Si atom. It may prefer another sort of site, which isn't compared here. A guest beside a vacancy wasn't tried, and a large one may lie lower there. Nor was it tried on the sites of the C or inside that, where it may lie lower. Relaxations ran to 0.015 eV/Å, looser than the program's default, on 6 k-points with a Gaussian smearing of 0.25 eV. Each energy is a single point on 41 k-points, at a smearing of 0.15 eV, with a search for lower electronic states, extrapolated to no smearing. In those the program solves a few k-points and interpolates to the rest, which isn't its default, and the search's trials take a coarser mesh. The other cells' meshes are about as dense. The other methods are such single points on r²SCAN+rVV10's lowest structures, scaled to their own volume of TiSi2: rev-vdW-DF2 (390 eV, lengths × 1.0059) and RPBE+D4 (390 eV, lengths × 0.9936). Neighbours are an element's atoms up to 1.25 times as far as its nearest. A segregation energy is a form's energy less that of the guest's lowest form in the perfect crystal, so a negative one means that the interface binds it. Whether the guest would dissolve or precipitate isn't tested.", "known_errors": "In our tests on 6 cases at interfaces, twice the area moved the lowest segregation energy by 0.04 eV on average (8% of the mean size, and at most 0.11 eV), and the change in the work of separation by 0.07 eV on average (8% of the mean size, and at most 0.18 eV). Harder searches on other potentials found a form over 0.05 eV lower, in the bulk or at the interface, in none of 20 random cases, and on the faces in 4 of 20. None of those tests had a compound wire or SiO2. ", "lab_check": "Too few measurements could be compared to pass or fail our segregation energies at interfaces. Against the only one, a loosely measured enthalpy at Al's interface with Al₂O₃, r²SCAN bound the guest too weakly, by 57% of the measured size.", "clean_interface": {"method": "r²SCAN+rVV10", "surface_cells_of_wire_and_partner": [1, 4], "angle_between_their_shortest_lattice_vectors_deg": 0.1, "wire_strain_percent": 0, "partner_principal_strains_percent": [-2.8, -3.4], "wire_thickness_A": 16.0, "partner_thickness_A": 6.6, "wire_atoms_in_a_full_layer": 9, "wire_atoms_added_at_the_interface": 0, "wires_outer_layers": [{"atoms": 1, "spacing_from_the_partners_first_layer_A": 2.15}, {"atoms": 8, "spacing_from_the_partners_first_layer_A": 3.26}], "pairs_across_the_interface": {"Si-C": {"shortest_A": 3.19}, "Ti-C": {"shortest_A": 2.44, "within_2.83_A": {"pairs_per_nm2": 10.2, "mean_A": 2.48}}}, "parted_face": "The faces keep the interface's own arrangement or number of atoms, so they aren't both perfect.", "work_of_adhesion_against_a_perfect_face_J_m2": 0.44, "work_of_parting_one_layer_within_the_wire_J_m2": 3.76, "found_by": "learned potentials' searches over translations and the number of the wire's formula units, with the lowest forms relaxed in r²SCAN+rVV10. The orientation and termination were chosen, and the interface was kept sharp.", "antisites": "The clean interface already has Si on a site of the crystal's Ti (2.0 Å from the plane). Sites here are named by their atoms in the clean cell. So a guest or vacancy in such an atom's place is really on the other sublattice, and its binding includes that antisite's removal, while the other element in its place restores the crystal's order."}, "in_the_perfect_crystal": [{"form": "in place of Si", "r²SCAN+rVV10": {"site_without_the_guest": {"neighbours": "5 Si at a mean 2.65 Å and 5 Ti at a mean 2.66 Å", "Voronoi_volume_A3": 13.9}, "guest_to_neighbours_A": {"Si": [2.5, 2.5, 2.58, 2.59, 2.68, 3.03, 3.04], "Ti": [2.55, 2.55, 2.62, 2.84, 2.84]}, "guest_Voronoi_volume_A3": 13.3, "largest_move_of_the_host_A": 0.19, "guest_Bader_charge_e": -0.36, "guest_Hirshfeld_moment_muB": 1.68}, "rev-vdW-DF2": {"guest_Hirshfeld_moment_muB": 0.93}, "RPBE+D4": {"guest_Hirshfeld_moment_muB": 0.99}}], "at_the_interface": [{"form": "in place of Si, 2.0 Å from the plane", "such_places_per_nm2": 1.7, "r²SCAN+rVV10": {"site_without_the_guest": {"neighbours": "5 Si at a mean 2.67 Å and 3 Ti at a mean 2.81 Å", "Voronoi_volume_A3": 18.3}, "guest_to_neighbours_A": {"Si": [2.22, 2.25, 2.39, 2.39, 2.45, 2.56], "Ti": [2.76, 2.86, 2.93]}, "guest_Voronoi_volume_A3": 14.2, "largest_move_of_the_host_A": 0.74, "guest_Bader_charge_e": -0.69, "guest_Hirshfeld_moment_muB": 0.0, "segregation_energy_eV": -2.17}, "rev-vdW-DF2": {"guest_Hirshfeld_moment_muB": 0.0}, "RPBE+D4": {"guest_Hirshfeld_moment_muB": 0.0}}, {"form": "in place of Si, 2.1 Å from the plane", "such_places_per_nm2": 1.7, "r²SCAN+rVV10": {"site_without_the_guest": {"neighbours": "4 Si at a mean 2.72 Å, 4 Ti at a mean 2.65 Å and 9 C at a mean 3.61 Å", "Voronoi_volume_A3": 16.3}, "guest_off_that_site_A": 1.23, "guest_to_neighbours_A": {"Si": [2.21, 2.23, 2.25, 2.35, 2.48], "Ti": [2.56, 2.58, 3.19]}, "guest_Voronoi_volume_A3": 13.8, "largest_move_of_the_host_A": 0.91, "guest_Bader_charge_e": -0.93, "guest_Hirshfeld_moment_muB": 0.12, "segregation_energy_eV": -1.3}}, {"form": "off its site, 2.4 Å from the plane, with one Si site (the roomiest) left empty 1.6 Å away", "such_places_per_nm2": 1.7, "r²SCAN+rVV10": {"site_without_the_guest": {"neighbours": "5 Si at a mean 2.84 Å, 3 Ti at a mean 2.59 Å and 9 C at a mean 3.70 Å", "Voronoi_volume_A3": 18.5}, "guest_off_that_site_A": 1.61, "guest_to_neighbours_A": {"Si": [2.19, 2.19, 2.3, 2.35], "Ti": [2.59, 2.6, 2.75]}, "guest_Voronoi_volume_A3": 16.1, "largest_move_of_the_host_A": 0.28, "guest_Bader_charge_e": -0.89, "guest_Hirshfeld_moment_muB": 0.69, "segregation_energy_eV": -1.08}}, {"form": "in place of Si, 3.8 Å from the plane", "such_places_per_nm2": 1.7, "r²SCAN+rVV10": {"site_without_the_guest": {"neighbours": "4 Si at a mean 2.56 Å and 5 Ti at a mean 2.67 Å", "Voronoi_volume_A3": 13.8}, "guest_to_neighbours_A": {"Si": [2.31, 2.42, 2.48, 2.56, 2.78], "Ti": [2.49, 2.62, 2.69, 2.87, 3.01]}, "guest_Voronoi_volume_A3": 13.2, "largest_move_of_the_host_A": 0.27, "guest_Bader_charge_e": -0.4, "guest_Hirshfeld_moment_muB": 1.4, "segregation_energy_eV": -0.9}}, {"form": "in place of Si, 3.7 Å from the plane", "such_places_per_nm2": 1.7, "r²SCAN+rVV10": {"site_without_the_guest": {"neighbours": "6 Si at a mean 2.69 Å and 5 Ti at a mean 2.68 Å", "Voronoi_volume_A3": 13.7}, "guest_to_neighbours_A": {"Si": [2.4, 2.44, 2.47, 2.49, 2.56, 2.66], "Ti": [2.6, 2.61, 2.72, 2.82, 2.98]}, "guest_Voronoi_volume_A3": 12.8, "largest_move_of_the_host_A": 0.32, "guest_Bader_charge_e": -0.42, "guest_Hirshfeld_moment_muB": 1.31, "segregation_energy_eV": -0.75}}, {"form": "in place of Si, 4.1 Å from the plane", "such_places_per_nm2": 1.7, "r²SCAN+rVV10": {"site_without_the_guest": {"neighbours": "5 Si at a mean 2.66 Å and 5 Ti at a mean 2.65 Å", "Voronoi_volume_A3": 14.0}, "guest_off_that_site_A": 0.85, "guest_to_neighbours_A": {"Si": [2.23, 2.26, 2.38, 2.39], "Ti": [2.54, 2.6, 2.64, 2.96]}, "guest_Voronoi_volume_A3": 12.9, "largest_move_of_the_host_A": 0.62, "guest_Bader_charge_e": -0.69, "guest_Hirshfeld_moment_muB": 0.99, "segregation_energy_eV": -0.69}}], "lowest_form": {"segregation_energy_eV": {"r²SCAN+rVV10": -2.17, "rev-vdW-DF2": -2.14, "RPBE+D4": -2.47}, "agreement": "The methods agree on the sign. In r²SCAN+rVV10, rev-vdW-DF2 and RPBE+D4 the interface binds the guest. They span 0.33 eV, or 13% of the largest."}, "cohesion": {"method": "The cell is parted between its two materials by 13 Å of vacuum, with a dipole correction, and relaxed. The change in the work of separation is the guest's energy on the faces less that in its lowest form at the interface (Rice and Wang's measure), so a positive one strengthens it and a negative one embrittles it. This is ideal brittle parting, with no plasticity, and it matters only as far as the guest gathers there. r²SCAN+rVV10 relaxed 3 of the potential's forms on the faces. The two materials stay joined at the cell's second interface.", "lab_check": "This sort missed its lab check, of the sign of a guest's effect on adhesion. With the guest in the lowest form that counted on either face, r²SCAN (in some cases r²SCAN+rVV10) had the right sign in 12 of 13 cases where it lowers a measured adhesion, and in 6 of 11 where it raises one (3 of 11 before we found values on oxides' faces unsound, and stopped counting them). With the guest kept on the wire's face those were 9 of 13 and 9 of 11. Most of the measurements are loose, and a bare face can be far more reactive than a real one.", "doubts": ["Some of these results are doubtful; see the notes after them."], "with_the_guest_on_the_face_of_the_wire": {"form": "in place of Si, 0.9 Å beneath the outermost plane of the face of TiSi2, though open to the vacuum", "r²SCAN+rVV10": {"site_without_the_guest": {"neighbours": "5 Si at a mean 2.66 Å and 2 Ti at a mean 2.63 Å"}, "guest_off_that_site_A": 0.38, "guest_to_neighbours_A": {"Si": [2.19, 2.25, 2.32, 2.33, 2.37], "Ti": [2.39, 2.83, 2.87]}, "largest_move_of_the_host_A": 1.42, "guest_Bader_charge_e": -0.9, "guest_Hirshfeld_moment_muB": 0.0, "change_in_work_function_eV": 0.14, "segregation_energy_eV": -2.25}, "rev-vdW-DF2": {"guest_Hirshfeld_moment_muB": 0.0}, "RPBE+D4": {"guest_Hirshfeld_moment_muB": 0.0}, "change_in_work_of_separation_eV_per_guest": {"r²SCAN+rVV10": -0.08, "rev-vdW-DF2": 0.03, "RPBE+D4": 0.15}, "at_this_coverage": {"r²SCAN+rVV10": {"J_m2": -0.02, "percent_of_the_clean_work": -3.9}}, "agreement": "The methods disagree on the sign. In r²SCAN+rVV10 it lowers the work of this parting, which may not be the easiest. In RPBE+D4 it raises the work of this parting, which may not be the easiest. In rev-vdW-DF2 the value is within 0.05 eV of zero. They span 0.23 eV, or 153% of the largest."}, "with_the_guest_on_the_face_of_the_other_material": "No form there counted, so there's no value, though that parting may be the easier one.", "notes_on_the_results": {"doubts": ["So its faces are metastable, and the value of a guest that disturbs them is unsure by up to about 0.4 eV."]}}, "structure": {"about": "The lowest form at the interface, relaxed in r²SCAN+rVV10, in Å, from the guest outwards. The interface is normal to z.", "cell": [[7.103, 4.125, 0.0], [-7.145, 4.125, 0.0], [0.772, -0.391, 22.646]], "atoms": "Co 0.00 0.00 0.00; Si -0.09 -1.37 -1.75; Si 0.00 1.42 -1.74; Si -0.47 2.30 0.43; Si 0.15 -2.35 0.43; Si 1.96 1.37 0.50; Si -2.15 -1.33 0.42; Ti 2.04 -1.04 1.55; Ti 2.36 -0.04 -1.61; Ti -2.44 0.09 -1.62; C 0.87 -0.46 3.69; C -0.32 0.23 3.81; Si -3.37 1.92 0.15; Si 2.31 2.68 -1.62; Si -2.43 -2.65 -1.64; Si 1.14 0.66 -3.80; Si -1.24 -0.63 -3.81; C -1.50 -0.46 3.77; C 0.88 -1.83 3.56; C -0.33 1.60 3.80; C 2.06 0.23 3.63; C -1.49 -1.84 3.72; Ti -0.06 4.14 -1.57; C 0.86 2.29 3.70; C -0.31 -2.53 3.64; Ti 1.15 -2.04 -3.83; C 2.05 1.61 3.67; C -2.69 0.23 3.65; Ti -1.24 2.08 -3.83; C -1.51 2.28 3.70; C 2.07 -2.53 3.43; C -2.69 1.60 3.62; C 3.25 -0.46 3.53; Ti 4.82 0.13 0.49; Ti -4.98 -0.05 0.49; C 3.26 -1.84 3.51; C -2.67 -2.52 3.65; Si 3.54 -0.66 -3.80; Si 4.80 -1.25 -1.73; C -3.87 -0.47 3.53; Si -3.66 0.69 -3.78; C -0.29 -3.90 3.61; Si -4.88 1.35 -1.68; Ti 3.50 2.08 -3.81; C -3.87 -1.83 3.63; C 4.44 0.23 3.56; Si 1.17 -0.66 -5.94; Si -1.26 0.69 -5.94; C -5.06 0.21 3.42; Ti 1.13 2.08 -5.92; Ti -1.22 -2.05 -5.92; C 5.63 -0.46 3.62; Si 3.49 0.69 -5.92; Si -3.58 -0.65 -5.92; Si -1.22 3.48 -5.92; Si 5.86 0.69 -3.76; C -0.44 0.30 7.02; Si -5.95 -0.66 -3.76; C -0.43 -1.07 7.00; C 0.75 0.99 7.00; C -6.25 -0.47 3.55; C 1.94 0.31 6.94; C 0.76 -1.76 6.97; Ti -3.62 2.08 -5.93; C -1.63 0.99 7.00; C 1.94 -1.07 6.93; C -1.61 -1.76 7.00; C 0.74 2.37 7.02; C -2.81 0.31 6.96; C -1.64 2.37 7.00; C -2.80 -1.07 6.97; C 3.12 0.99 6.94; C -0.45 3.06 7.03; C 0.77 -3.13 6.98; C 3.14 -1.76 6.91; C -1.61 -3.13 7.00; C -0.42 -3.82 7.01; C -4.00 0.99 6.92; Ti -0.04 0.02 -8.06; C 4.31 0.30 6.95; C -3.99 -1.76 6.95; C 4.32 -1.07 6.94; Si -6.02 0.67 -5.92; Si 2.30 -1.37 -8.05; Si 2.36 1.40 -8.04; Si 0.01 -2.73 -8.04; Si -0.10 2.76 -8.04; Si -2.39 1.40 -8.05; Si -2.45 -1.37 -8.04; C -5.19 0.30 6.95; C -5.18 -1.07 6.97; Ti 4.70 0.01 -8.05; Ti -4.79 0.02 -8.05; Si -0.05 -1.38 -10.17; Si -0.03 1.41 -10.18; Si -0.33 -1.10 10.36; Ti -0.46 1.69 10.31; Ti 2.33 0.02 -10.21; Ti -2.41 0.02 -10.22; Si 1.81 0.35 10.36; Ti 1.93 -2.44 10.32; Si -2.95 0.37 10.36; Si 2.30 2.74 -10.17; Si -2.39 -2.71 -10.17; Si -2.45 2.75 -10.18; Ti -2.81 -2.43 10.32; Si 4.41 -1.09 10.35; Si -4.78 1.41 -10.17; Si -5.07 -1.11 10.36; Si 6.54 0.36 10.37; Ti -7.17 0.02 -10.22"}, "run_times": ["r²SCAN+rVV10 stresses of the perfect crystal, for its lattice, in the DFT code (6 atoms): 131 s on 16 vCPUs (AMD EPYC).", "relaxations with the learned potential PET-OMAT, which propose the guest's sites, 3 runs (96 to 111 atoms): 93 to 173 s each on 16 vCPUs (AMD EPYC, Intel Xeon).", "r²SCAN+rVV10 relaxation, 24 runs (96 to 111 atoms): 91 to 2,000 s each on 8 vCPUs (AMD EPYC, AMD EPYC 9755, Intel Xeon).", "r²SCAN+rVV10 single point, with a search for lower electronic states, in the DFT code, 3 runs (96 to 111 atoms): 346 to 1,223 s each on 8 vCPUs (AMD EPYC, Intel Xeon).", "r²SCAN+rVV10 single point, with a search for lower electronic states, in the DFT code, 8 runs (96 to 111 atoms): 394 to 1,454 s each on 16 vCPUs (AMD EPYC, AMD EPYC 9755, Intel Xeon).", "rev-vdW-DF2 stresses of the perfect crystal, for its lattice, in the DFT code (6 atoms): 64 s on 16 vCPUs (AMD EPYC).", "rev-vdW-DF2 single point, with a search for lower electronic states, in the DFT code (96 atoms): 168 s on 16 vCPUs (AMD EPYC).", "rev-vdW-DF2 single point, with a search for lower electronic states, in the DFT code, 5 runs (96 to 111 atoms): 208 to 500 s each on 8 vCPUs (AMD EPYC, AMD EPYC 9755).", "RPBE+D4 stresses of the perfect crystal, for its lattice, in the DFT code (6 atoms): 67 s on 16 vCPUs (AMD EPYC).", "RPBE+D4 single point, with a search for lower electronic states, in the DFT code (96 atoms): 652 s on 16 vCPUs (Intel Xeon).", "RPBE+D4 single point, with a search for lower electronic states, in the DFT code, 5 runs (96 to 111 atoms): 168 to 400 s each on 8 vCPUs (AMD EPYC, Intel Xeon)."]}